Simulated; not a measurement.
{"material": "amorphous Ca₀.₉Ta₀.₁O₁.₁₅ on GaN", "family": "amorphous insulators on GaN and silicon carbide", "design": {"channel": "GaN", "host": "Ca", "guest": "Ta", "share": 0.1, "nitrogen": 0}, "what": "one cell of amorphous Ca₀.₉Ta₀.₁O₁.₁₅", "formula": "Ca50Ta6O65", "method": "Quenched from the melt with the learned potential PET-MAD, which also gave the vibrations, and relaxed with its cell in r²SCAN (our DFT code). The gap with vibrations is from one snapshot, so its difference from the gap at rest is noisy. A gap is at Γ. It passes over one filled level for every 20 anions, and up to as many empty ones that are spread over fewer than ten atoms. Our DFT code is version 0.2.0, and VASP is version 6.6.1, in our patched build r10. PET-MAD gives forces in two ways, as the gradient of its energy and by a quicker direct prediction, which needn't agree with it. This cell was quenched with the gradient, and the glasses in the method's own check against measurements with the direct forces. The optical permittivity is from r²SCAN in VASP.", "check_against_measurements": {"summary": "Barriers for holes were compared with 18 photoemission values from three groups, mostly of simple oxides on GaN. A change of insulator within one group's values was 0.63 eV off, against 1.03 eV for predicting no change, but among the metal oxides alone it was hardly better than predicting no change. Barriers for electrons failed the same check (1.6 eV off, no better than no change), and oxynitrides, the interface's own dipole and the other properties are unchecked.", "properties": {"barrier for holes": {"bar": "missed, with an error in a change of 0.63 eV, where 0.5 was allowed and predicting no change gives 1.03", "least_change_taken_as_resolved": "0.65 eV"}}, "failed": {"barrier for electrons": "an error in a change of 1.63 eV, against a bar of 0.50 and 1.60 for predicting no change"}}, "known_limit": "Against 12 measured cases on GaN and SiC, ten of this method's conduction edges were within about 0.8 eV, as often high as low. MgO's was about 3 eV too low, and that of an oxide of Al and Ti 1.5 eV too high. So a change in the barrier for electrons between insulators was no better than predicting none.", "caveats": ["By our own rule, a cell is partly crystallised if its cations' strongest Bragg peak is over half a perfect crystal's. Glassy ones have 0.15 to 0.4 of it, and some lie between.", "The hybrid's gaps of these glasses can miss those of real films by about 2 eV either way. Silica's is 9.9 eV against a measured 8.9 (Afanas'ev and Stesmans, 2000), and MgO's barriers on GaN are 2.3 eV for holes and 0.1 for electrons, against a measured 1.2 and 2.8 (Supardan and colleagues, 2019)."], "quench_ps": 14.1, "partly_crystallised": false, "density_g_cm3": 3.83, "optical_permittivity_zz": 3.511, "gap_ev": {"r2scan": 3.929, "hse06": 4.89, "dielectric_dependent_pbe0": 5.933, "dielectric_dependent_pbe0_with_vibrations": 5.774}, "cations": {"Ca": {"anions_around": 5.62, "median_bond_angstrom": 2.374}, "Ta": {"anions_around": 5.833, "median_bond_angstrom": 1.993}}, "largest_force_left_ev_angstrom": 0.019, "structure_from_learned_potential": {"lattice_angstrom": [[12.134, 0.0, 0.0], [0.0, 12.134, 0.0], [0.0, 0.0, 12.134]], "sites_fractional": [["O", 0.8141, 0.202, 0.1987], ["Ta", 0.0318, 0.1299, 0.4518], ["O", 0.8933, 0.5535, 0.6059], ["O", 0.0472, 0.1784, 0.0541], ["Ca", 0.4289, 0.2322, 0.1532], ["O", 0.5469, 0.2287, 0.0032], ["Ca", 0.3838, 0.7024, 0.3673], ["O", 0.1111, 0.152, 0.3112], ["Ca", 0.6512, 0.3907, 0.0279], ["O", 0.4473, 0.5348, 0.8612], ["O", 0.3338, 0.6274, 0.5346], ["O", 0.1159, 0.5036, 0.563], ["Ca", 0.533, 0.0087, 0.5022], ["O", 0.287, 0.9884, 0.9007], ["Ca", 0.4311, 0.9001, 0.9622], ["O", 0.9791, 0.0273, 0.5766], ["Ca", 0.752, 0.6347, 0.0214], ["Ca", 0.1546, 0.6459, 0.4343], ["Ca", 0.5496, 0.6953, 0.8165], ["Ca", 0.2087, 0.7757, 0.1765], ["Ca", 0.3414, 0.7711, 0.6432], ["Ca", 0.0819, 0.5409, 0.1784], ["Ca", 0.154, 0.2864, 0.1823], ["Ca", 0.7261, 0.1791, 0.3514], ["O", 0.2822, 0.2391, 0.0242], ["Ca", 0.6926, 0.9151, 0.9543], ["Ca", 0.9905, 0.8484, 0.0404], ["O", 0.2222, 0.9072, 0.6767], ["Ca", 0.346, 0.4519, 0.4775], ["O", 0.7292, 0.7933, 0.8297], ["O", 0.4932, 0.4075, 0.1426], ["Ca", 0.8112, 0.9533, 0.4732], ["O", 0.542, 0.0108, 0.8467], ["O", 0.9037, 0.0854, 0.3764], ["Ca", 0.8867, 0.7002, 0.4798], ["O", 0.2667, 0.3706, 0.7833], ["Ca", 0.1189, 0.307, 0.9234], ["Ca", 0.7876, 0.6405, 0.7447], ["O", 0.6936, 0.087, 0.5693], ["O", 0.4961, 0.8341, 0.2874], ["Ta", 0.373, 0.4832, 0.2162], ["O", 0.923, 0.6772, 0.0763], ["Ca", 0.3394, 0.6497, 0.9815], ["Ca", 0.6945, 0.1376, 0.088], ["O", 0.5819, 0.9398, 0.1168], ["O", 0.5691, 0.1468, 0.2337], ["O", 0.406, 0.0351, 0.3723], ["O", 0.9955, 0.2629, 0.5207], ["O", 0.6764, 0.3401, 0.4313], ["O", 0.2827, 0.1526, 0.7529], ["O", 0.0044, 0.2158, 0.7847], ["Ca", 0.3226, 0.5365, 0.7177], ["Ca", 0.8965, 0.3496, 0.1247], ["O", 0.7829, 0.2588, 0.9581], ["O", 0.2891, 0.4901, 0.0793], ["O", 0.7244, 0.5099, 0.8813], ["O", 0.3747, 0.7972, 0.1004], ["Ta", 0.5306, 0.7586, 0.1456], ["O", 0.7761, 0.8168, 0.5968], ["Ca", 0.122, 0.0579, 0.7461], ["Ca", 0.1011, 0.3412, 0.664], ["Ca", 0.4032, 0.1425, 0.9138], ["Ca", 0.1866, 0.8226, 0.8467], ["O", 0.8357, 0.9792, 0.0689], ["Ca", 0.6278, 0.7217, 0.5254], ["Ta", 0.5046, 0.0041, 0.249], ["Ca", 0.0358, 0.5954, 0.9342], ["O", 0.3183, 0.3458, 0.2834], ["O", 0.4567, 0.5202, 0.3509], ["O", 0.0264, 0.3863, 0.2578], ["O", 0.5657, 0.7563, 0.9897], ["O", 0.6849, 0.7321, 0.1746], ["O", 0.1121, 0.9374, 0.1595], ["O", 0.8558, 0.8248, 0.3473], ["Ca", 0.7519, 0.8978, 0.2242], ["O", 0.6432, 0.9884, 0.3515], ["Ca", 0.3802, 0.9942, 0.7239], ["Ca", 0.3098, 0.1814, 0.4399], ["Ca", 0.8575, 0.3776, 0.8308], ["Ca", 0.9618, 0.0831, 0.1932], ["O", 0.4819, 0.2711, 0.7928], ["O", 0.178, 0.6426, 0.7536], ["O", 0.4729, 0.6193, 0.1684], ["Ca", 0.5998, 0.2546, 0.5763], ["Ca", 0.6344, 0.4763, 0.299], ["O", 0.0209, 0.4713, 0.777], ["Ca", 0.8524, 0.1581, 0.6623], ["O", 0.9613, 0.6947, 0.7853], ["O", 0.7284, 0.5988, 0.4143], ["Ca", 0.6621, 0.9345, 0.7066], ["O", 0.0297, 0.9454, 0.8721], ["O", 0.5059, 0.8616, 0.61], ["O", 0.4352, 0.1565, 0.5869], ["Ca", 0.8996, 0.8708, 0.7547], ["Ca", 0.9874, 0.438, 0.4241], ["O", 0.726, 0.3145, 0.7023], ["Ca", 0.2305, 0.9878, 0.3032], ["O", 0.3743, 0.0418, 0.1589], ["O", 0.7893, 0.04, 0.8021], ["Ca", 0.1217, 0.8893, 0.5288], ["O", 0.6268, 0.5964, 0.6599], ["O", 0.4518, 0.3974, 0.6205], ["Ca", 0.649, 0.182, 0.8392], ["O", 0.1577, 0.7184, 0.008], ["Ca", 0.7335, 0.4731, 0.5488], ["Ta", 0.3595, 0.2733, 0.6859], ["Ta", 0.0432, 0.5999, 0.6766], ["O", 0.2557, 0.5931, 0.2732], ["Ca", 0.8407, 0.6489, 0.2519], ["O", 0.9988, 0.6044, 0.344], ["Ca", 0.9187, 0.1066, 0.9273], ["Ca", 0.3829, 0.386, 0.9511], ["O", 0.0364, 0.4338, 0.0241], ["O", 0.2243, 0.8164, 0.3771], ["O", 0.2584, 0.3037, 0.5623], ["Ca", 0.5809, 0.4445, 0.7612], ["O", 0.1738, 0.0621, 0.485], ["O", 0.0488, 0.7256, 0.5709], ["O", 0.7535, 0.4857, 0.1488], ["O", 0.379, 0.7695, 0.8261], ["Ca", 0.1956, 0.0573, 0.0419]]}, "structure_after_r2scan": {"lattice_angstrom": [[11.829, 0.018, 0.118], [0.018, 12.249, -0.092], [0.118, -0.092, 12.359]], "sites_fractional": [["O", 0.8098, 0.1992, 0.1961], ["Ta", 0.0291, 0.1272, 0.4489], ["O", 0.895, 0.5624, 0.6088], ["O", 0.0451, 0.1789, 0.056], ["Ca", 0.4266, 0.2327, 0.1444], ["O", 0.5444, 0.2313, 0.995], ["Ca", 0.3832, 0.7046, 0.3593], ["O", 0.1111, 0.153, 0.3085], ["Ca", 0.6504, 0.3887, 0.0281], ["O", 0.4434, 0.5366, 0.8641], ["O", 0.3405, 0.6337, 0.5215], ["O", 0.1214, 0.5044, 0.5594], ["Ca", 0.5252, 0.0119, 0.505], ["O", 0.2801, 0.998, 0.9023], ["Ca", 0.4238, 0.9121, 0.9803], ["O", 0.9749, 0.0268, 0.5669], ["Ca", 0.7551, 0.6238, 0.0339], ["Ca", 0.1528, 0.647, 0.4303], ["Ca", 0.5479, 0.6997, 0.8227], ["Ca", 0.1933, 0.7727, 0.1789], ["Ca", 0.3304, 0.7575, 0.6473], ["Ca", 0.0735, 0.5386, 0.1709], ["Ca", 0.1532, 0.2825, 0.1827], ["Ca", 0.723, 0.1809, 0.3478], ["O", 0.2809, 0.2398, 0.0207], ["Ca", 0.6903, 0.9111, 0.9556], ["Ca", 0.9875, 0.8482, 0.0378], ["O", 0.218, 0.9024, 0.6807], ["Ca", 0.3493, 0.4573, 0.4809], ["O", 0.7295, 0.7947, 0.8273], ["O", 0.4821, 0.4112, 0.1262], ["Ca", 0.8076, 0.9555, 0.4738], ["O", 0.5442, 0.0077, 0.8571], ["O", 0.8997, 0.0838, 0.3721], ["Ca", 0.8852, 0.7035, 0.4836], ["O", 0.2701, 0.3535, 0.7829], ["Ca", 0.12, 0.3025, 0.925], ["Ca", 0.7914, 0.637, 0.7558], ["O", 0.6926, 0.0827, 0.578], ["O", 0.4974, 0.839, 0.2872], ["Ta", 0.3663, 0.4842, 0.2139], ["O", 0.9288, 0.6727, 0.0844], ["Ca", 0.3409, 0.6565, 0.9873], ["Ca", 0.6917, 0.135, 0.0853], ["O", 0.5798, 0.9416, 0.1195], ["O", 0.5643, 0.1515, 0.2321], ["O", 0.4006, 0.0329, 0.3722], ["O", 0.9962, 0.2605, 0.5191], ["O", 0.6891, 0.3428, 0.4359], ["O", 0.3085, 0.1363, 0.7324], ["O", 0.013, 0.2134, 0.7877], ["Ca", 0.3241, 0.5193, 0.7248], ["Ca", 0.8933, 0.3429, 0.1214], ["O", 0.786, 0.2555, 0.9614], ["O", 0.2751, 0.4944, 0.08], ["O", 0.7279, 0.508, 0.8881], ["O", 0.3663, 0.8024, 0.1103], ["Ta", 0.5271, 0.7617, 0.1477], ["O", 0.7769, 0.8209, 0.597], ["Ca", 0.1401, 0.0552, 0.7633], ["Ca", 0.1014, 0.34, 0.662], ["Ca", 0.4032, 0.1506, 0.897], ["Ca", 0.1794, 0.8171, 0.8461], ["O", 0.834, 0.9784, 0.0693], ["Ca", 0.6225, 0.7213, 0.5398], ["Ta", 0.5026, 0.0089, 0.2519], ["Ca", 0.037, 0.5942, 0.9313], ["O", 0.3137, 0.3462, 0.2754], ["O", 0.4546, 0.5135, 0.3433], ["O", 0.0231, 0.3866, 0.25], ["O", 0.5581, 0.7591, 0.9934], ["O", 0.6857, 0.7344, 0.1726], ["O", 0.1047, 0.9371, 0.1581], ["O", 0.8504, 0.8227, 0.3496], ["Ca", 0.7506, 0.8988, 0.2268], ["O", 0.6406, 0.9979, 0.3511], ["Ca", 0.3886, 0.9618, 0.7441], ["Ca", 0.307, 0.1893, 0.4265], ["Ca", 0.8675, 0.3761, 0.8413], ["Ca", 0.96, 0.0822, 0.1925], ["O", 0.5003, 0.2604, 0.7689], ["O", 0.1906, 0.6457, 0.7416], ["O", 0.4667, 0.6239, 0.1706], ["Ca", 0.6169, 0.2543, 0.5819], ["Ca", 0.6397, 0.4732, 0.3089], ["O", 0.0259, 0.4764, 0.7709], ["Ca", 0.862, 0.1564, 0.6665], ["O", 0.97, 0.6971, 0.7874], ["O", 0.7237, 0.6009, 0.4212], ["Ca", 0.6646, 0.937, 0.7082], ["O", 0.0278, 0.9428, 0.8752], ["O", 0.5039, 0.8636, 0.6161], ["O", 0.4463, 0.1792, 0.5542], ["Ca", 0.9027, 0.8697, 0.7525], ["Ca", 0.9907, 0.4333, 0.4175], ["O", 0.7421, 0.3163, 0.7071], ["Ca", 0.2271, 0.9842, 0.3015], ["O", 0.3687, 0.045, 0.1613], ["O", 0.7955, 0.04, 0.8011], ["Ca", 0.125, 0.8937, 0.5302], ["O", 0.6287, 0.5967, 0.6705], ["O", 0.451, 0.4071, 0.6267], ["Ca", 0.6569, 0.1799, 0.839], ["O", 0.1572, 0.72, 0.0028], ["Ca", 0.7361, 0.4787, 0.5538], ["Ta", 0.3692, 0.2665, 0.6711], ["Ta", 0.0481, 0.6018, 0.6719], ["O", 0.2494, 0.5939, 0.2704], ["Ca", 0.8377, 0.654, 0.2603], ["O", 0.9943, 0.6002, 0.3464], ["Ca", 0.9207, 0.1021, 0.9287], ["Ca", 0.3777, 0.3921, 0.9598], ["O", 0.0182, 0.4317, 0.0091], ["O", 0.2176, 0.8156, 0.3716], ["O", 0.2593, 0.3045, 0.5593], ["Ca", 0.5851, 0.4429, 0.7661], ["O", 0.1747, 0.061, 0.4757], ["O", 0.0525, 0.7279, 0.5712], ["O", 0.7506, 0.4818, 0.1532], ["O", 0.3786, 0.7846, 0.8324], ["Ca", 0.1975, 0.0597, 0.0506]]}, "run_times": ["r²SCAN and HSE06 on the channel's crystal in our DFT code (4 atoms): 11 s on 16 vCPUs (Intel Xeon).", "melt and quench of the insulator on the channel with PET-MAD, 10 runs (298 atoms): 1,281 to 9,546 s each on 16 vCPUs (AMD EPYC).", "r²SCAN relaxation of the stack in our DFT code, 10 runs (388 atoms): 786 to 1,795 s each on 16 vCPUs (Intel Xeon).", "melt, quench and vibrations of the glass with PET-MAD, on its energy's gradient, 6 runs (121 atoms): 3,765 to 4,994 s each on 4 vCPUs (AMD EPYC, Intel Xeon).", "r²SCAN relaxation of the glass in our DFT code, 6 runs (121 atoms): 132 to 537 s each on 16 vCPUs (AMD EPYC).", "levels of the glass in our DFT code, once with HSE06 and twice with dielectric-dependent PBE0, 6 runs (121 atoms): 361 to 793 s each on 16 vCPUs (AMD EPYC)."]}